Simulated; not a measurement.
{"reaction": "[Mn(H₂O)₆]³⁺ + C₃H₂O₄²⁻ ⇌ [Mn(C₃H₂O₄)(H₂O)₄]⁺ + 2 H₂O", "what": "Binding of C₃H₂O₄²⁻, to give Mn(III) with 1 × malonate, at a net charge of +1", "ligand": {"name": "malonate", "as_a_neutral_molecule": "C₃H₄O₄", "SMILES_without_its_movable_protons,_and_with_its_donors_numbered": "[O-:1]C(=[O:2])CC([O-:3])=[O:4]"}, "about": "An equilibrium in water at 25 °C and infinite dilution, of the sort that decides what wet etches, cleans and polishes dissolve and keep in solution. A complex here has one central atom, and is given in its lowest form found, with whatever number of bound waters that has. Ions and ligands are crossed to fill series, so many of these species would really precipitate, polymerise or react further, or form too slowly to be seen, and none of that is considered.", "series": ["Binding of C₃H₂O₄²⁻, to give M(III) with 1 × malonate, at a net charge of +1", "Binding of L, with a charge of −2, to give Mn(III) with 1 × L, at a net charge of +1", "Binding of C₃H₂O₄²⁻, to give Mn(III) with n × malonate, at a net charge of +3 − 2n"], "method": {"solvent": "There are two models of the water, both inside a continuum. The fuller one gives each solute 12 explicit outer waters, beyond any that are bound to its centre. The other has no outer waters. The continuum has no hydrogen bonds, and hydrates small or highly charged ions too weakly, so without outer waters a reaction that neutralises charge is often too favourable by many powers of ten.", "structures": "The learned potential OrbMol-v2, with a cheap continuum and corrections from DFT, searched the number of bound waters, the donors, the protons' places, the shape and the conformation. The lowest forms were then relaxed in B3LYP-D4 by PySCF, in C-PCM water with SMD's radii, with def2-SVP on H to F, def2-TZVP on heavier atoms (less the main groups' f functions), and diffuse functions on N, chalcogens and halogens. They were ranked by their free energy in ωB97M-V, the main method, less 8 kJ/mol for each bound water, which is our estimate of its gain from outer waters. The lowest was given outer waters, as were any close second and any likely form with one or two more bound waters, which may last only among outer ones. The lowest of those was then taken, by that method and the potential's vibrations, or by DFT's own where those were in doubt. It's used in every method. The model with no outer waters uses the form from which that cluster was begun, which needn't be its own lowest. Except under its clusters, a species is described below as it is with no outer waters.", "outer_waters": "The learned potential searched about 250 arrangements of the outer waters on that form, and B3LYP-D4 relaxed the whole of the likeliest cluster in which the solute keeps its protons and ligands. Its vibrations are from one-sided differences of DFT's forces, less the potential's estimate of their anharmonic error. A solute X has the chemical potential of X(H₂O)₁₂, less that of (H₂O)₁₂ at a twelfth of the liquid's concentration. One minimum so stands for the liquid's many arrangements. Bound waters may come off as it relaxes, which leaves more than 12 outer ones, and those further ones are subtracted at water's own chemical potential. The solute's conformation isn't searched again among the waters, so it may keep an inner hydrogen bond that they would really open. A free ligand, or an ion with only water's ligands, usually has the mean of two or three independent searches. Any CCSD(T) value with outer waters is ωB97M-V's, plus what CCSD(T) changes in the reaction without them, in which each proton is for this counted as H₃O⁺ less H₂O. There is none if a species has another form among the waters.", "free_energies": "All methods share the terms for nuclear motion: a rigid rotor with B3LYP-D4's unscaled harmonic vibrations, from differences of its forces, with Grimme's free-rotor entropy for modes under about 100 cm⁻¹. Small imaginary wavenumbers, which waters' nearly free turns often give, count as real. The terms include the spin's multiplicity and the symmetry number, which for a complex and its clusters is that of its donors on the nearest ideal polyhedron, halved if it's chiral and its ligand isn't. A linear complex has the whole molecule's, if that is larger. Other forms, conformers and orbital degeneracy aren't counted. Solutes are at 1 mol/L, and water is the pure liquid.", "stand_ins": "So it searched again, with a closed-shell element standing in for the centre, for the forms of [Mn(C₃H₂O₄)(H₂O)₄]⁺. DFT relaxed both results with the real element, and the second was taken if it was clearly lower or a new form.", "energies": "Final energies are single points by PySCF, in the def2-TZVPD basis with density fitting, in SMD's continuum of water at 25 °C, with SMD18's radii for Br and I and at least 2 Å for each metal. Elements past Kr have def2's scalar-relativistic core potentials, and there is no other relativity, no spin–orbit coupling and no counterpoise correction. The second continuum is C-PCM, with 1.2 times the van der Waals radii (1.32 Å for H, and at least 2.4 Å for metals) and no surface tensions. The values in a vacuum are on the same structures. There most ions with two or more negative charges don't bind their last electrons, which only the basis holds in. Open shells are unrestricted. Several fillings of the centre's open shell were tried where its levels lie close.", "water": "With outer waters, a water molecule's chemical potential is the step from (H₂O)₁₂ to (H₂O)₁₃, by the means of about 16 searches of each. Without them, it's that of one molecule in the continuum, at 55.34 mol/L.", "properties": "Charges, spins and Wiberg's bond orders are of ωB97M-V's orbitals in SMD, in intrinsic atomic orbitals that are built on the free atoms' Hartree–Fock orbitals. The frontier levels are that calculation's too, where the lowest empty one is often a diffuse state, and the dipole is about the centre of mass.", "tests": "Of 464 species that were searched again with twice the starts, 13 came out over 14 kJ/mol lower with outer waters, which is 2.5 powers of ten in a constant, and 13 as much higher. The largest fall was 25 kJ/mol. Of 925 searches of outer waters on ions that had several, 1 ended over 25 kJ/mol above their middle one, or the lower of two. Such a stray is left out, but wouldn't be noticed in a complex with a ligand, which nearly always has only one. In 189 reactions with no outer waters, ωB97M-V/def2-QZVPPD was 2.9 kJ/mol from the main method on average (4.2% of their free energies' mean size). In 189 reactions with no outer waters, ωB97M-V by Psi4 was 0.9 kJ/mol from the main method on average (1.3% of their free energies' mean size).", "runs": "The runs below include those on rival forms, whose warnings needn't apply to the forms that are used."}, "doubts": ["Some of these results are doubtful; see the notes after them."], "results": [{"model": "with 12 outer waters", "equation": "[Mn(H₂O)₆]³⁺ + C₃H₂O₄²⁻ ⇌ [Mn(C₃H₂O₄)(H₂O)₄]⁺ + 2 H₂O", "known_error": "Against 553 binding constants that were measured, or follow from measured constants, ωB97M-V's values with 12 outer waters were 2.5 powers of ten off on average (50% of their mean size), with a mean error of +1.8. The other methods' average misses were: PBE0-D3(BJ) 3.3, r²SCAN-D4 2.9, CCSD(T) 2.5 (on 131). Between like-charged cases that differ only in the ion or the ligand, the 2741 changes were off by 67% of their measured mean size, and 92% of the 1754 of a power of ten or more had the right sign. Within one oxidation state, the 2708 changes were off by 67% of their measured mean size, and 92% of the 1736 of a power of ten or more had the right sign. The check of ωB97M-V, whose marks were 2 powers of ten, 50% and 85%, was missed. For the 172 with a ligand that we class, like this one, as binding by two donors, the mean error was +2.3, with a standard deviation of 1.8. For the 22 with this case's charges, the mean error was +1.6, with a standard deviation of 1.7. For the 4 with this ion, the mean error was −0.1. For the 6 with this ligand, the mean error was +1.2, with a standard deviation of 2.1.", "scatter": "Independent searches of one solute's outer waters scatter by about 6 kJ/mol, which here is a standard deviation of about 1.3 in the value.", "log₁₀ K of binding": {"ωB97M-V": 13.8, "PBE0-D3(BJ)": 14.8, "r²SCAN-D4": 14.4}, "agreement": "The 3 methods agree in sign, and span 1.0, or 7% of ωB97M-V's value. They share the structures and the model of the water, whose errors aren't in that spread."}, {"model": "with no outer waters", "equation": "[Mn(H₂O)₆]³⁺ + C₃H₂O₄²⁻ ⇌ [Mn(C₃H₂O₄)(H₂O)₄]⁺ + 2 H₂O", "known_error": "Against 553 binding constants that were measured, or follow from measured constants, ωB97M-V's values with no outer waters were 9.3 powers of ten off on average (185% of their mean size), with a mean error of +9.3. The other methods' average misses were: PBE0-D3(BJ) 10.0, r²SCAN-D4 10.1, LC-ωPBE-D3(BJ) 10.4, CCSD(T) 9.1 (on 188). Between like-charged cases that differ only in the ion or the ligand, the 2741 changes were off by 121% of their measured mean size, and 93% of the 1754 of a power of ten or more had the right sign. Within one oxidation state, the 2708 changes were off by 120% of their measured mean size, and 93% of the 1736 of a power of ten or more had the right sign. The check of ωB97M-V, whose marks were 2 powers of ten, 50% and 85%, was missed. For the 172 with a ligand that we class, like this one, as binding by two donors, the mean error was +9.8, with a standard deviation of 4.6. For the 22 with this case's charges, the mean error was +14.4, with a standard deviation of 6.3. For the 4 with this ion, the mean error was +18.1. For the 6 with this ligand, the mean error was +11.8, with a standard deviation of 3.9.", "log₁₀ K of binding": {"ωB97M-V": 33.3, "PBE0-D3(BJ)": 34.6, "r²SCAN-D4": 35.9, "LC-ωPBE-D3(BJ)": 34.1}, "agreement": "The 4 methods agree in sign, and span 2.6, or 8% of ωB97M-V's value. They share the structures and the model of the water, whose errors aren't in that spread.", "in_another_continuum": {"ωB97M-V in C-PCM": 49.3}}], "free_energy's_parts_kJ_per_mol": {"ωB97M-V energy in a vacuum": -2516.2, "ωB97M-V SMD solvation": 2341.8, "B3LYP-D4 nuclear motion, with spin and symmetry": -15.9, "total with no outer waters": -190.3, "ωB97M-V change to the model with outer waters": 111.3, "total with 12 outer waters": -79.0}, "species": [{"species": "[Mn(H₂O)₆]³⁺", "spin": "quintet", "spins_tried": ["quintet"], "ωB97M-V_⟨S²⟩": 6.028, "coordination_number": 6, "shape": "octahedral", "bonds_to_the_centre": [{"donor": "H₂O", "B3LYP-D4_lengths_Å": [1.959, 1.96, 1.96, 1.968, 2.158, 2.159], "ωB97M-V_bond_orders": [0.37, 0.37, 0.37, 0.36, 0.2, 0.19]}], "ωB97M-V_charges_e": {"Mn": 1.8, "H₂O, on average": 0.2}, "ωB97M-V_spin_on_the_centre": 3.86, "most_positive_proton": {"on": "O", "ωB97M-V_charge_e": 0.467, "B3LYP-D4_bond_length_Å": 0.977}, "ωB97M-V_levels_eV": {"highest filled": -11.719, "lowest empty": -2.936}, "ωB97M-V_dipole_D": 3.14, "ωB97M-V_SMD_solvation_energy_kJ_per_mol": -1987.3, "B3LYP-D4_zero_point_energy_kJ_per_mol": 394.2, "symmetry_number": 24, "searched": {"relaxations by the learned potential": 264, "constitutions ranked by DFT": 7, "forms that DFT began to relax": 6}, "its_clusters_with_outer_waters": [{"hydrogen_bonds_given_to_the_outer_waters": 12, "hydrogen_bonds_taken_from_them": 2, "ωB97M-V_charge_on_them_e": 1.04, "B3LYP-D4_bonds_to_the_centre_Å": {"H₂O": [1.926, 1.937, 1.943, 1.98, 2.192, 2.28]}, "ωB97M-V_chemical_potential_less_that_with_no_outer_waters_kJ_per_mol": -107.9}, {"hydrogen_bonds_given_to_the_outer_waters": 11, "hydrogen_bonds_taken_from_them": 2, "ωB97M-V_charge_on_them_e": 0.99, "B3LYP-D4_bonds_to_the_centre_Å": {"H₂O": [1.933, 1.938, 1.944, 1.977, 2.217, 2.255]}, "ωB97M-V_chemical_potential_less_that_with_no_outer_waters_kJ_per_mol": -108.4}, {"hydrogen_bonds_given_to_the_outer_waters": 12, "hydrogen_bonds_taken_from_them": 1, "ωB97M-V_charge_on_them_e": 1.03, "B3LYP-D4_bonds_to_the_centre_Å": {"H₂O": [1.927, 1.945, 1.957, 1.99, 2.166, 2.262]}, "ωB97M-V_chemical_potential_less_that_with_no_outer_waters_kJ_per_mol": -102.8}]}, {"species": "C₃H₂O₄²⁻", "spin": "singlet", "ωB97M-V_most_negative_donor's_charge_e": -0.79, "ωB97M-V_levels_eV": {"highest filled": -9.178, "lowest empty": 1.145}, "ωB97M-V_dipole_D": 4.65, "ωB97M-V_SMD_solvation_energy_kJ_per_mol": -908.0, "B3LYP-D4_zero_point_energy_kJ_per_mol": 134.9, "symmetry_number": 1, "searched": {"relaxations by the learned potential": 176, "constitutions ranked by DFT": 1, "forms that DFT began to relax": 2}, "its_clusters_with_outer_waters": [{"hydrogen_bonds_given_to_the_outer_waters": 0, "hydrogen_bonds_taken_from_them": 9, "ωB97M-V_charge_on_them_e": -0.65, "ωB97M-V_chemical_potential_less_that_with_no_outer_waters_kJ_per_mol": -29.5}, {"hydrogen_bonds_given_to_the_outer_waters": 0, "hydrogen_bonds_taken_from_them": 9, "ωB97M-V_charge_on_them_e": -0.65, "ωB97M-V_chemical_potential_less_that_with_no_outer_waters_kJ_per_mol": -34.2}, {"hydrogen_bonds_given_to_the_outer_waters": 0, "hydrogen_bonds_taken_from_them": 9, "ωB97M-V_charge_on_them_e": -0.63, "ωB97M-V_chemical_potential_less_that_with_no_outer_waters_kJ_per_mol": -34.3}]}, {"species": "[Mn(C₃H₂O₄)(H₂O)₄]⁺", "spin": "quintet", "spins_tried": ["quintet"], "ωB97M-V_⟨S²⟩": 6.048, "coordination_number": 6, "shape": "octahedral", "opposite_each_other": ["H₂O and H₂O", "H₂O and carboxyl O of C₃H₂O₄", "H₂O and carboxyl O of C₃H₂O₄"], "bonds_to_the_centre": [{"donor": "carboxyl O of C₃H₂O₄", "B3LYP-D4_lengths_Å": [1.867, 1.868], "ωB97M-V_bond_orders": [0.53, 0.53]}, {"donor": "H₂O", "B3LYP-D4_lengths_Å": [2.021, 2.04, 2.229, 2.231], "ωB97M-V_bond_orders": [0.27, 0.26, 0.16, 0.16]}], "ωB97M-V_charges_e": {"Mn": 1.71, "C₃H₂O₄": -1.24, "H₂O, on average": 0.13}, "ωB97M-V_spin_on_the_centre": 3.88, "most_positive_proton": {"on": "O", "ωB97M-V_charge_e": 0.454, "B3LYP-D4_bond_length_Å": 0.974}, "ωB97M-V_levels_eV": {"highest filled": -10.455, "lowest empty": -1.642}, "ωB97M-V_dipole_D": 24.92, "ωB97M-V_SMD_solvation_energy_kJ_per_mol": -491.8, "B3LYP-D4_zero_point_energy_kJ_per_mol": 402.5, "symmetry_number": 2, "searched": {"relaxations by the learned potential": 440, "constitutions ranked by DFT": 56, "forms that DFT began to relax": 18}, "other_forms": [{"form": "[Mn(C₃H₃O₄)(OH)(H₂O)₄]⁺", "spin": "quintet", "shape": "octahedral", "donors": {"carboxyl O of C₃H₃O₄": 1, "H₂O": 4, "OH": 1}, "the_ligands'_movable_protons_are_on": {"carboxyl O": 1}, "free_energy_above_it_with_no_outer_waters_kJ_per_mol": {"ωB97M-V": 23.8, "PBE0-D3(BJ)": 26.4, "r²SCAN-D4": 25.2, "LC-ωPBE-D3(BJ)": 29.6}}], "B3LYP-D4_harmonic_wavenumbers_cm⁻¹": "36 52 61 89 97 105 124 128 136 144 147 171 175 185 216 250 276 287 289 353 356 367 401 404 439 461 470 482 508 527 558 639 705 708 738 802 952 963 978 1163 1255 1307 1355 1378 1570 1571 1577 1584 1675 1704 3045 3168 3710 3717 3748 3749 3788 3792 3825 3827", "B3LYP-D4_atoms_Å": "Mn 0.000 0.000 0.000; O -0.933 -0.853 -1.374; C -0.479 -1.571 -2.376; O -1.251 -2.136 -3.140; C 1.023 -1.631 -2.578; C 1.868 -1.761 -1.326; O 1.504 -1.074 -0.267; O 2.879 -2.453 -1.306; H 1.310 -0.670 -3.045; H 1.273 -2.433 -3.280; O 1.007 0.931 1.484; O -0.889 -1.366 1.521; O 0.707 1.614 -1.368; O -1.599 1.217 0.355; H -1.425 2.175 0.343; H 0.482 1.298 2.218; H 0.102 1.844 -2.092; H -1.028 -1.010 2.414; H 1.742 0.433 1.884; H -2.110 1.036 1.163; H -1.734 -1.774 1.269; H 0.956 2.457 -0.955", "its_clusters_with_outer_waters": [{"hydrogen_bonds_given_to_the_outer_waters": 8, "hydrogen_bonds_taken_from_them": 4, "ωB97M-V_charge_on_them_e": 0.44, "B3LYP-D4_bonds_to_the_centre_Å": {"carboxyl O of C₃H₂O₄": [1.886, 1.924], "H₂O": [1.952, 2.007, 2.228, 2.246]}, "ωB97M-V_chemical_potential_less_that_with_no_outer_waters_kJ_per_mol": -45.8}], "the_first_cluster's_B3LYP-D4_atoms_Å": "Mn 0.000 0.000 0.000; O -0.580 -0.972 -1.556; C 0.129 -1.732 -2.343; O -0.408 -2.497 -3.147; C 1.638 -1.618 -2.279; C 2.231 -1.626 -0.885; O 1.604 -0.991 0.058; O 3.298 -2.204 -0.660; H 1.900 -0.640 -2.721; H 2.101 -2.403 -2.885; O 0.600 0.952 1.662; O -1.050 -1.522 1.276; O 0.918 1.549 -1.311; O -1.630 1.065 0.139; H -1.624 2.042 -0.114; H -0.072 0.839 2.388; H 0.260 1.844 -1.995; H -1.345 -1.078 2.097; H 1.504 0.686 2.047; H -2.540 0.684 -0.045; H -1.861 -1.897 0.851; H 1.102 2.353 -0.778; O -1.054 2.476 -2.967; H -1.708 1.741 -3.004; H -1.355 3.027 -2.213; O -2.964 -3.388 -2.465; H -3.554 -2.864 -3.055; H -2.061 -3.086 -2.716; O -4.003 0.079 -0.388; H -4.746 0.403 0.142; H -3.897 -0.887 -0.181; O 2.922 0.430 2.688; H 3.359 -0.430 2.446; H 2.889 0.439 3.657; O 4.175 -1.863 1.938; H 3.883 -2.635 2.445; H 3.861 -2.029 1.015; O -2.776 0.246 -2.895; H -2.048 -0.284 -2.508; H -3.375 0.367 -2.129; O 0.968 3.547 0.631; H 1.651 4.124 1.003; H 0.894 2.777 1.232; O -4.326 -1.660 -4.174; H -3.803 -0.913 -3.793; H -5.248 -1.456 -3.956; O -3.296 -2.481 0.030; H -3.181 -2.859 -0.890; H -3.841 -3.117 0.517; O -1.557 3.609 -0.465; H -2.255 4.153 -0.025; H -0.700 3.837 -0.042; O -1.339 0.315 3.410; H -1.115 0.132 4.336; H -2.114 0.899 3.443; O -3.545 5.101 0.699; H -4.419 4.841 0.365; H -3.604 4.970 1.658"}], "notes_on_the_results": {"doubts": ["[Mn(C₃H₂O₄)(H₂O)₄]⁺: In a cluster with outer waters: It has an imaginary wavenumber of 107i cm⁻¹, which was counted as real, so it may not be a minimum."]}, "run_times": ["a search by a learned potential (OrbMol-v2, with a cheap continuum), with single points by B3LYP-D4 in C-PCM water in PySCF, 3 runs (3 to 22 atoms): 18 to 271 s each on 8 vCPUs (AMD EPYC).", "relaxation of the likeliest forms by B3LYP-D4 in C-PCM water, in PySCF (22 atoms): 941 s on 8 vCPUs (AMD EPYC).", "a search by a learned potential (OrbMol-v2, with a cheap continuum), with single points and forces by B3LYP-D4 in C-PCM water in PySCF (22 atoms): 179 s on 8 vCPUs (Intel Xeon).", "relaxation of the likeliest forms by B3LYP-D4 in C-PCM water, in PySCF, 2 runs (3 to 9 atoms): 17 to 71 s each on 4 vCPUs (AMD EPYC).", "vibrations by B3LYP-D4 in C-PCM water, in PySCF, 2 runs (3 to 9 atoms): 5 to 139 s each on 4 vCPUs (AMD EPYC).", "def2-TZVPD single points in PySCF, in four functionals in SMD water, and in ωB97M-V also in C-PCM and a vacuum, 11 runs (3 to 22 atoms): 11 to 1,529 s each on 4 vCPUs (AMD EPYC, Intel Xeon).", "vibrations by B3LYP-D4 in C-PCM water, in PySCF, 3 runs (19 to 25 atoms): 348 to 1,143 s each on 16 vCPUs (AMD EPYC).", "a search of outer waters by a learned potential (OrbMol-v2, with a cheap continuum), 7 runs (45 to 58 atoms): 849 to 1,704 s each on 32 vCPUs (AMD EPYC, Intel Xeon).", "relaxation with outer waters by B3LYP-D4 in C-PCM water, in PySCF, 6 runs (45 to 55 atoms): 764 to 1,236 s each on 16 vCPUs (AMD EPYC, Intel Xeon).", "vibrations with outer waters by B3LYP-D4 in C-PCM water, in PySCF, 16 runs (45 to 58 atoms): 1,426 to 2,354 s each on 32 vCPUs (AMD EPYC, Intel Xeon).", "def2-TZVPD single points in PySCF, in three functionals in SMD water, 6 runs (45 to 55 atoms): 601 to 1,653 s each on 16 vCPUs (AMD EPYC).", "a search by a learned potential (OrbMol-v2, with a cheap continuum), with single points and forces by B3LYP-D4 in C-PCM water in PySCF (25 atoms): 929 s on 16 vCPUs (Intel Xeon).", "relaxation of the likeliest forms by B3LYP-D4 in C-PCM water, in PySCF, 2 runs (25 atoms): 1,073 to 1,189 s each on 16 vCPUs (AMD EPYC, Intel Xeon).", "a search by a learned potential (OrbMol-v2, with a cheap continuum and a closed-shell stand-in for the centre), with single points and forces by B3LYP-D4 in C-PCM water in PySCF (25 atoms): 1,574 s on 16 vCPUs (Intel Xeon).", "def2-TZVPD single points in PySCF, in four functionals in SMD water, and in ωB97M-V also in C-PCM and a vacuum, 2 runs (25 atoms): 939 to 1,111 s each on 8 vCPUs (AMD EPYC, Intel Xeon).", "relaxation with outer waters by B3LYP-D4 in C-PCM water, in PySCF (58 atoms): 1,328 s on 32 vCPUs (AMD EPYC).", "def2-TZVPD single points in PySCF, in three functionals in SMD water (58 atoms): 1,549 s on 32 vCPUs (Intel Xeon)."]}